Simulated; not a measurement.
{"formula": "Ba4Pt3O9", "space_group": "P1", "property": "spin–orbit splittings at the band edges", "method": {"name": "r²SCAN with spin–orbit coupling", "program": "dft", "known_error": "In our tests on 11 semiconductors with no atom heavier than tellurium, r²SCAN's split-off energies were typically 5% under the measured ones (in Carrier and Wei, arXiv:cond-mat/0403409), while its gaps are usually too narrow, and its spin splittings have had only one test against measurement (Sakano et al., arXiv:1205.3005)."}, "notes": ["The bands, and so the gap, were made self-consistent with spin–orbit coupling, with no atom moved.", "Coordinates of k are in the reciprocal axes of the conventional cell.", "The remaining notes are on the crystal's structure and ground state.", "In our tests on compounds of Rh, Ir, Pd, Pt or Au with oxygen or a halogen, the gap in r²SCAN was typically 30 to 50% narrower than HSE06's, which may itself be too wide."], "structure": {"cell": {"a": 8.625, "b": 10.062, "c": 10.114, "alpha": 119.44, "beta": 90.03, "gamma": 90.05}, "sites": [["Ba", "1a", 0, 0, 0], ["Ba", "1a", 0.0003, 0.3587, 0.705], ["Ba", "1a", 0.006, 0.7058, 0.3456], ["Ba", "1a", 0.2496, 0.6862, 0.6761], ["Ba", "1a", 0.2521, 0.0129, 0.3415], ["Ba", "1a", 0.2564, 0.3415, 0.0135], ["Ba", "1a", 0.5007, 0.0079, 0.0282], ["Ba", "1a", 0.5036, 0.6773, 0.3383], ["Ba", "1a", 0.5048, 0.3824, 0.6806], ["Ba", "1a", 0.7521, 0.0374, 0.3664], ["Ba", "1a", 0.7526, 0.6886, 0.6647], ["Ba", "1a", 0.7549, 0.3225, 0.0172], ["Pt", "1a", 0.0909, 0.6788, 0.003], ["Pt", "1a", 0.172, 0.0162, 0.6704], ["Pt", "1a", 0.3327, 0.3379, 0.3362], ["Pt", "1a", 0.4133, 0.6797, 0.0039], ["Pt", "1a", 0.5103, 0.0922, 0.7504], ["Pt", "1a", 0.6562, 0.34, 0.3395], ["Pt", "1a", 0.7518, 0.6815, 0.084], ["Pt", "1a", 0.8486, 0.0175, 0.6725], ["Pt", "1a", 0.9945, 0.4174, 0.4133], ["O", "1a", 0.0092, 0.8675, 0.6677], ["O", "1a", 0.0095, 0.0331, 0.53], ["O", "1a", 0.0118, 0.1699, 0.8375], ["O", "1a", 0.1759, 0.4795, 0.326], ["O", "1a", 0.1798, 0.3459, 0.4903], ["O", "1a", 0.2197, 0.1638, 0.1708], ["O", "1a", 0.2509, 0.8271, 0.0068], ["O", "1a", 0.2527, 0.5301, 0.8586], ["O", "1a", 0.2538, 0.6741, 0.1567], ["O", "1a", 0.2846, 0.8511, 0.4972], ["O", "1a", 0.3269, 0.0077, 0.8136], ["O", "1a", 0.327, 0.1707, 0.6794], ["O", "1a", 0.4942, 0.1979, 0.3554], ["O", "1a", 0.4948, 0.5036, 0.4872], ["O", "1a", 0.4963, 0.3361, 0.188], ["O", "1a", 0.5272, 0.69, 0.8354], ["O", "1a", 0.5644, 0.828, 0.1615], ["O", "1a", 0.5699, 0.5312, 0.0076], ["O", "1a", 0.6947, 0.0091, 0.8182], ["O", "1a", 0.6963, 0.178, 0.6872], ["O", "1a", 0.7307, 0.8528, 0.4996], ["O", "1a", 0.774, 0.1623, 0.1764], ["O", "1a", 0.8071, 0.3567, 0.5009], ["O", "1a", 0.8112, 0.4866, 0.3331], ["O", "1a", 0.9348, 0.5326, 0.0115], ["O", "1a", 0.9387, 0.8311, 0.155], ["O", "1a", 0.9765, 0.6792, 0.831]], "relaxed_in": "r²SCAN", "starting_structure": "a calculated one from the Materials Project"}, "values": {"r²SCAN_gap_without_the_coupling_eV": 2.09, "r²SCAN_gap_with_the_coupling_eV": 2.0, "valence_top_at": "near k = (−0.5, 0.08, 0.33)", "conduction_bottom_at": "Γ", "valence_spin_splitting_meV": 14, "valence_spin_splitting_coefficient_α_eV_Å": 0.08, "conduction_spin_splitting_meV": 0, "conduction_spin_splitting_coefficient_α_eV_Å": 0.09}, "ground_state": {"method": "r²SCAN", "program": "dft", "energy_above_hull_meV_per_atom": 0, "magnetic_order": "none"}, "notes_on_the_results": {"notes": ["Without the coupling, neither edge is a threefold level that lies clear of the other bands, so no split-off energy is given.", "Spins at the valence edge: the band's two branches lie 14 meV apart. The edge lies 0.104 Å⁻¹ from the zone-boundary point k = (0.5, 0, −0.5), where time reversal makes them meet, and 3.9 meV higher than the band there. Near that point they part by 2αk, with a linear coefficient α of 0.08 eV Å roughly along [2 −1 −3], 0.06 roughly along [3 −3 1], and next to nothing at right angles to both. The spins mix Rashba's pattern with a radial one. Their component along any one axis makes up at most 73% of their squared length, with each direction of k weighted by its splitting squared. But the spin–orbit field that splits the branches keeps less to one axis than the spins do, since they follow it more fully along some axes than along others. The field's share, which is the largest α² over the sum of α² along α's three principal axes, is 69%, and counts as the overall share. Rashba's pattern makes up 71% of the spins' squared length, with the same weights.", "Spins at the conduction edge: the band's two branches lie within 1 meV of each other. Near Γ they part by 2αk, with a linear coefficient α of 0.09 eV Å roughly along [1 0 0] and next to nothing across it. The spins mix Rashba's pattern with Dresselhaus's. Their component along any one axis makes up at most 89% of their squared length, with each direction of k weighted by its splitting squared. Rashba's pattern makes up 46% of the spins' squared length, with the same weights."]}, "run_times": {"this_property": ["r²SCAN+SOC single point with band energies (48 atoms, 18 k-points, with a search for the band edges over many further k-points): 8.4 min on 16 vCPUs (AMD EPYC)."]}}